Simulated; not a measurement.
{"formula": "BaCa4Au4", "space_group": "P4_2/n", "property": "relaxed structure and formation energy", "method": {"name": "r²SCAN", "program": "dft", "known_error": "On alloys and other crystals with few anions or none in our tests, it missed measured formation enthalpies by 0.05 eV per atom and volumes by 1.5% on average. Its competing phases and elements may have used any of our builds. Put on one zero, their energies agreed within 0.13 meV per atom in nine of ten, but about one magnetic run in fifty ended in another state."}, "notes": ["A learned potential took the relaxation's first steps, and DFT finished it. No distortion of lower symmetry was looked for, except any that an order of spins or orbitals brings, so the crystal may be unstable against one.", "The values with spin–orbit coupling rest on a further run, with no atom moved. All the others leave it out.", "The hull is built from a list of measured and predicted phases of these elements, in the same method. Most of those were relaxed by a learned potential and then loosely by DFT, which in a few left the potential's cell as it was.", "In our tests the cohesive energies of 22 transition metals missed by 0.4 eV per atom on average, and a compound carries its elements' errors in proportion.", "The states at the Fermi level are averaged over about 0.1 eV.", "The formation energy is relative to bcc Ba, fcc Ca and fcc Au.", "Our list of phases has no other structure of this formula, so none was compared."], "structure": {"origin_choice": 2, "cell": {"a": 9.794, "c": 5.927}, "sites": [["Ba", "2a", 0.25, 0.25, 0.25], ["Ca", "8g", 0.094, 0.6457, 0.1555], ["Au", "8g", 0.0497, 0.6028, 0.6528]], "relaxed_in": "r²SCAN", "before_relaxation": {"source": "a calculated one from the Alexandria database", "space_group": "P4_2/n", "origin_choice": 2, "cell": {"a": 9.887, "c": 5.96}, "sites": [["Ba", "2a", 0.25, 0.25, 0.25], ["Ca", "8g", 0.0945, 0.6453, 0.1574], ["Au", "8g", 0.0502, 0.6039, 0.6553]]}}, "values": {"formation_energy_eV_per_atom": -0.693, "energy_above_hull_meV_per_atom": 96, "cohesive_energy_eV_per_atom": 3.37, "band_gap_eV": 0.0, "states_at_fermi_level_per_eV_per_atom": 0.73, "unenhanced_sommerfeld_coefficient_mJ_per_K2_per_mol_of_atoms": 1.72, "density_g_per_cm3": 6.34, "volume_Å3_per_atom": 31.59, "magnetic_order": "none", "formation_energy_with_spin_orbit_eV_per_atom": -0.699, "band_gap_with_spin_orbit_eV": 0.0, "states_at_fermi_level_with_spin_orbit_per_eV_per_atom": 0.69, "dimensions_of_bonding": 3, "is_polar": false, "nearest_neighbours_Å": {"Au–Au": 2.88, "Ca–Au": 2.98, "Ba–Au": 3.32}, "neighbours": {"Ba": "4 Au at 3.32 Å and 8 Ca (4 at 4.20 and 4 at 4.26 Å)", "Ca": "5 Au at 2.98 to 3.11 Å, 6 Ca (1 at 3.68, 1 at 3.86 and 4 at 3.94 Å) and 2 Ba at 4.20 and 4.26 Å", "Au": "1 Au at 2.88 Å, 5 Ca at 2.98 to 3.11 Å and 1 Ba at 3.32 Å"}, "lowest_mixture_of_other_formulas": [{"formula": "Ca5Au4", "space_group": "P2_1/c", "share_of_atoms": 0.5, "formation_energy_eV_per_atom": -0.795, "structure_is_from": "the Materials Project"}, {"formula": "Ba2Ca3Au4", "space_group": "P2_1/c", "share_of_atoms": 0.5, "formation_energy_eV_per_atom": -0.783, "structure_is_from": "Alexandria"}], "energy_above_that_mixture_meV_per_atom": 96}, "notes_on_the_results": {"notes": ["No lower state came from starting with parallel spins."]}, "run_times": {"relaxation_and_ground_state": ["The learned potential PET-MAD, first guess at the structure, which DFT may not use (18 atoms): 17 s on 4 vCPUs (AMD EPYC).", "r²SCAN single point, 2 runs (18 atoms): 16 s (54 k-points, light settings) and 45 s (16 k-points, spin-polarised) on 4 vCPUs (Intel Xeon).", "r²SCAN single point, 3 runs (18 atoms): from 16 s to 22 s (both of those: 54 k-points, spin-polarised, light settings) on 16 vCPUs (Intel Xeon), summing to 56 s.", "r²SCAN relaxation (18 atoms, 72 k-points, 4 steps): 15 s on 16 vCPUs (Intel Xeon).", "r²SCAN single point with band energies (18 atoms, 80 k-points, bands at 76 k-points): 36 s on 16 vCPUs (Intel Xeon).", "r²SCAN single point with density of states (18 atoms, 45 k-points, 360-point k-mesh for the density of states): 22 s on 16 vCPUs (Intel Xeon).", "r²SCAN+SOC single point with density of states (18 atoms, 45 k-points, 360-point k-mesh for the density of states): 1.9 min on 16 vCPUs (Intel Xeon).", "Together these used 70 vCPU-minutes."]}}